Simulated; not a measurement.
{"material": "amorphous Hf₀.₅Sc₀.₅O₁.₂₇N₀.₃₂ on GaN", "family": "amorphous insulators on GaN and silicon carbide", "design": {"channel": "GaN", "host": "Sc", "guest": "Hf", "share": 0.5, "nitrogen": 0.2}, "what": "one periodic stack of amorphous Hf₀.₅Sc₀.₅O₁.₂₇N₀.₃₂ and GaN(0001), with two interfaces", "formula": "Ga120Hf21Sc21H18N135O60", "method": "Quenched from the melt with the learned potential PET-MAD, and partly relaxed in r²SCAN with the channel's inner planes held. The barriers use this stack's line-up, HSE06 edges for the channel, and dielectric-dependent PBE0 edges for the vibrating glass. The channel is two mirrored halves, whose backs are capped with hydrogen and face each other across a gap.", "check_against_measurements": {"summary": "Barriers for holes were compared with 18 photoemission values from three groups, mostly of simple oxides on GaN. A change of insulator within one group's values was 0.63 eV off, against 1.03 eV for predicting no change, but among the metal oxides alone it was hardly better than predicting no change. Barriers for electrons failed the same check (1.6 eV off, no better than no change), and oxynitrides, the interface's own dipole and the other properties are unchecked.", "properties": {"barrier for holes": {"bar": "missed, with an error in a change of 0.63 eV, where 0.5 was allowed and predicting no change gives 1.03", "least_change_taken_as_resolved": "0.65 eV"}}, "failed": {"barrier for electrons": "an error in a change of 1.63 eV, against a bar of 0.50 and 1.60 for predicting no change"}}, "known_limit": "Against 12 measured cases on GaN and SiC, ten of this method's conduction edges were within about 0.8 eV, as often high as low. MgO's was about 3 eV too low, and that of an oxide of Al and Ti 1.5 eV too high. So a change in the barrier for electrons between insulators was no better than predicting none.", "caveats": ["By our own rule, a cell is partly crystallised if its cations' strongest Bragg peak is over half a perfect crystal's. Glassy ones have 0.15 to 0.4 of it, and some lie between.", "The hybrid's gaps of these glasses can miss those of real films by about 2 eV either way. Silica's is 9.9 eV against a measured 8.9 (Afanas'ev and Stesmans, 2000), and MgO's barriers on GaN are 2.3 eV for holes and 0.1 for electrons, against a measured 1.2 and 2.8 (Supardan and colleagues, 2019)."], "against_photoemission": "This very pair wasn't compared. In the check's HfO₂ on GaN, the barrier for holes is 0.31 eV above the median of 2 series of measurements (whose values span 1.3 eV). Nitrogen moves the valence edge, and this design may miss by another amount.", "quench_ps": 13.8, "partly_crystallised": false, "strongest_bragg_peak_of_the_cations": 0.21, "barriers_ev": {"electrons": 0.886, "holes": 0.676}, "r2scan_gap_at_one_k_point_ev": 1.754, "largest_force_left_ev_angstrom": 0.15, "structure_from_learned_potential": {"lattice_angstrom": [[9.567, 5.524, 0.0], [-9.567, 5.524, 0.0], [0.0, 0.0, 44.676]], "sites_fractional": [["Ga", 0.0029, 0.5052, 0.6278], ["Ga", 0.1695, 0.8407, 0.6273], ["Ga", 0.0016, 0.0038, 0.6272], ["Ga", 0.1678, 0.3367, 0.6267], ["Ga", 0.3349, 0.6708, 0.6284], ["Ga", 0.3376, 0.1709, 0.6257], ["Ga", 0.5036, 0.507, 0.6273], ["Ga", 0.6663, 0.8362, 0.6295], ["Ga", 0.5042, 0.0046, 0.6292], ["Ga", 0.6748, 0.3395, 0.6277], ["Ga", 0.8349, 0.673, 0.6295], ["Ga", 0.834, 0.1704, 0.6266], ["N", 0.1689, 0.6717, 0.6134], ["N", 0.3395, 0.0049, 0.6131], ["N", 0.1694, 0.1703, 0.6129], ["N", 0.3353, 0.5036, 0.6134], ["N", 0.5023, 0.8372, 0.614], ["N", 0.506, 0.3396, 0.6141], ["N", 0.6697, 0.6725, 0.614], ["N", 0.8329, 0.001, 0.6141], ["N", 0.6678, 0.171, 0.6133], ["N", 0.8369, 0.5078, 0.6139], ["N", 0.9994, 0.8364, 0.6136], ["N", 0.0016, 0.3383, 0.6132], ["Ga", 0.1672, 0.6672, 0.57], ["Ga", 0.3347, 0.0002, 0.5697], ["Ga", 0.1668, 0.167, 0.5694], ["Ga", 0.3338, 0.5009, 0.5698], ["Ga", 0.5005, 0.8339, 0.5703], ["Ga", 0.5012, 0.3344, 0.5699], ["Ga", 0.6677, 0.668, 0.5702], ["Ga", 0.8327, 0.9994, 0.5701], ["Ga", 0.6661, 0.1668, 0.5698], ["Ga", 0.834, 0.5014, 0.5701], ["Ga", 0.9996, 0.8332, 0.57], ["Ga", 0.0002, 0.3343, 0.5696], ["N", 0.0, 0.5, 0.5556], ["N", 0.1667, 0.8333, 0.5556], ["N", 0.0, 0.0, 0.5556], ["N", 0.1667, 0.3333, 0.5556], ["N", 0.3333, 0.6667, 0.5556], ["N", 0.3333, 0.1667, 0.5556], ["N", 0.5, 0.5, 0.5556], ["N", 0.6667, 0.8333, 0.5556], ["N", 0.5, 0.0, 0.5556], ["N", 0.6667, 0.3333, 0.5556], ["N", 0.8333, 0.6667, 0.5556], ["N", 0.8333, 0.1667, 0.5556], ["Ga", 0.0, 0.5, 0.5118], ["Ga", 0.1667, 0.8333, 0.5118], ["Ga", 0.0, 0.0, 0.5118], ["Ga", 0.1667, 0.3333, 0.5118], ["Ga", 0.3333, 0.6667, 0.5118], ["Ga", 0.3333, 0.1667, 0.5118], ["Ga", 0.5, 0.5, 0.5118], ["Ga", 0.6667, 0.8333, 0.5118], ["Ga", 0.5, 0.0, 0.5118], ["Ga", 0.6667, 0.3333, 0.5118], ["Ga", 0.8333, 0.6667, 0.5118], ["Ga", 0.8333, 0.1667, 0.5118], ["N", 0.1667, 0.6667, 0.4974], ["N", 0.3333, 1.0, 0.4974], ["N", 0.1667, 0.1667, 0.4974], ["N", 0.3333, 0.5, 0.4974], ["N", 0.5, 0.8333, 0.4974], ["N", 0.5, 0.3333, 0.4974], ["N", 0.6667, 0.6667, 0.4974], ["N", 0.8333, 1.0, 0.4974], ["N", 0.6667, 0.1667, 0.4974], ["N", 0.8333, 0.5, 0.4974], ["N", 0.0, 0.8333, 0.4974], ["N", 1.0, 0.3333, 0.4974], ["Ga", 0.1667, 0.6667, 0.4536], ["Ga", 0.3333, 1.0, 0.4536], ["Ga", 0.1667, 0.1667, 0.4536], ["Ga", 0.3333, 0.5, 0.4536], ["Ga", 0.5, 0.8333, 0.4536], ["Ga", 0.5, 0.3333, 0.4536], ["Ga", 0.6667, 0.6667, 0.4536], ["Ga", 0.8333, 1.0, 0.4536], ["Ga", 0.6667, 0.1667, 0.4536], ["Ga", 0.8333, 0.5, 0.4536], ["Ga", 0.0, 0.8333, 0.4536], ["Ga", 1.0, 0.3333, 0.4536], ["N", 0.0, 0.5, 0.4393], ["N", 0.1667, 0.8333, 0.4393], ["N", 0.0, 0.0, 0.4393], ["N", 0.1667, 0.3333, 0.4393], ["N", 0.3333, 0.6667, 0.4393], ["N", 0.3333, 0.1667, 0.4393], ["N", 0.5, 0.5, 0.4393], ["N", 0.6667, 0.8333, 0.4393], ["N", 0.5, 0.0, 0.4393], ["N", 0.6667, 0.3333, 0.4393], ["N", 0.8333, 0.6667, 0.4393], ["N", 0.8333, 0.1667, 0.4393], ["Ga", 0.0, 0.5, 0.3955], ["Ga", 0.1667, 0.8333, 0.3955], ["Ga", 0.0, 0.0, 0.3955], ["Ga", 0.1667, 0.3333, 0.3955], ["Ga", 0.3333, 0.6667, 0.3955], ["Ga", 0.3333, 0.1667, 0.3955], ["Ga", 0.5, 0.5, 0.3955], ["Ga", 0.6667, 0.8333, 0.3955], ["Ga", 0.5, 0.0, 0.3955], ["Ga", 0.6667, 0.3333, 0.3955], ["Ga", 0.8333, 0.6667, 0.3955], ["Ga", 0.8333, 0.1667, 0.3955], ["N", 0.1667, 0.6667, 0.3812], ["N", 0.3333, 1.0, 0.3812], ["N", 0.1667, 0.1667, 0.3812], ["N", 0.3333, 0.5, 0.3812], ["N", 0.5, 0.8333, 0.3812], ["N", 0.5, 0.3333, 0.3812], ["N", 0.6667, 0.6667, 0.3812], ["N", 0.8333, 1.0, 0.3812], ["N", 0.6667, 0.1667, 0.3812], ["N", 0.8333, 0.5, 0.3812], ["N", 0.0, 0.8333, 0.3812], ["N", 1.0, 0.3333, 0.3812], ["H", 0.3333, 1.0, 0.3583], ["H", 0.1667, 0.1667, 0.3583], ["H", 0.3333, 0.5, 0.3583], ["H", 0.5, 0.8333, 0.3583], ["H", 0.6667, 0.6667, 0.3583], ["H", 0.6667, 0.1667, 0.3583], ["H", 0.8333, 0.5, 0.3583], ["H", 0.0, 0.8333, 0.3583], ["H", 1.0, 0.3333, 0.3583], ["Ga", 0.0024, 0.4933, 0.9987], ["Ga", 0.1673, 0.8308, 0.9969], ["Ga", 0.0018, 0.9981, 0.9999], ["Ga", 0.172, 0.3318, 0.0005], ["Ga", 0.3335, 0.6638, 0.9989], ["Ga", 0.3334, 0.1621, 0.9989], ["Ga", 0.5, 0.4964, 0.9988], ["Ga", 0.6695, 0.8307, 0.9999], ["Ga", 0.4995, 0.9957, 0.0], ["Ga", 0.6682, 0.3304, 0.0015], ["Ga", 0.8341, 0.6622, 0.0022], ["Ga", 0.8391, 0.1631, 0.0016], ["N", 0.1673, 0.6651, 0.0127], ["N", 0.3326, 0.9954, 0.0134], ["N", 0.1688, 0.1618, 0.0147], ["N", 0.3374, 0.5018, 0.0146], ["N", 0.5001, 0.8307, 0.0137], ["N", 0.4999, 0.3291, 0.0138], ["N", 0.667, 0.6626, 0.0147], ["N", 0.8345, 0.9956, 0.0147], ["N", 0.6681, 0.1625, 0.0139], ["N", 0.8365, 0.495, 0.0144], ["N", 0.003, 0.8301, 0.0141], ["N", 0.003, 0.3303, 0.0151], ["Ga", 0.167, 0.667, 0.0572], ["Ga", 0.3326, 0.9992, 0.0575], ["Ga", 0.167, 0.1659, 0.058], ["Ga", 0.3341, 0.5007, 0.0579], ["Ga", 0.4998, 0.8327, 0.0577], ["Ga", 0.4993, 0.3328, 0.0579], ["Ga", 0.6662, 0.6659, 0.0581], ["Ga", 0.8336, 0.999, 0.0583], ["Ga", 0.6668, 0.1659, 0.0581], ["Ga", 0.8345, 0.4994, 0.0583], ["Ga", 0.0013, 0.8334, 0.0578], ["Ga", 0.0009, 0.3336, 0.0583], ["N", 0.0, 0.5, 0.0725], ["N", 0.1667, 0.8333, 0.0725], ["N", 0.0, 0.0, 0.0725], ["N", 0.1667, 0.3333, 0.0725], ["N", 0.3333, 0.6667, 0.0725], ["N", 0.3333, 0.1667, 0.0725], ["N", 0.5, 0.5, 0.0725], ["N", 0.6667, 0.8333, 0.0725], ["N", 0.5, 0.0, 0.0725], ["N", 0.6667, 0.3333, 0.0725], ["N", 0.8333, 0.6667, 0.0725], ["N", 0.8333, 0.1667, 0.0725], ["Ga", 0.0, 0.5, 0.1163], ["Ga", 0.1667, 0.8333, 0.1163], ["Ga", 0.0, 0.0, 0.1163], ["Ga", 0.1667, 0.3333, 0.1163], ["Ga", 0.3333, 0.6667, 0.1163], ["Ga", 0.3333, 0.1667, 0.1163], ["Ga", 0.5, 0.5, 0.1163], ["Ga", 0.6667, 0.8333, 0.1163], ["Ga", 0.5, 0.0, 0.1163], ["Ga", 0.6667, 0.3333, 0.1163], ["Ga", 0.8333, 0.6667, 0.1163], ["Ga", 0.8333, 0.1667, 0.1163], ["N", 0.1667, 0.6667, 0.1306], ["N", 0.3333, 1.0, 0.1306], ["N", 0.1667, 0.1667, 0.1306], ["N", 0.3333, 0.5, 0.1306], ["N", 0.5, 0.8333, 0.1306], ["N", 0.5, 0.3333, 0.1306], ["N", 0.6667, 0.6667, 0.1306], ["N", 0.8333, 1.0, 0.1306], ["N", 0.6667, 0.1667, 0.1306], ["N", 0.8333, 0.5, 0.1306], ["N", 0.0, 0.8333, 0.1306], ["N", 1.0, 0.3333, 0.1306], ["Ga", 0.1667, 0.6667, 0.1744], ["Ga", 0.3333, 1.0, 0.1744], ["Ga", 0.1667, 0.1667, 0.1744], ["Ga", 0.3333, 0.5, 0.1744], ["Ga", 0.5, 0.8333, 0.1744], ["Ga", 0.5, 0.3333, 0.1744], ["Ga", 0.6667, 0.6667, 0.1744], ["Ga", 0.8333, 1.0, 0.1744], ["Ga", 0.6667, 0.1667, 0.1744], ["Ga", 0.8333, 0.5, 0.1744], ["Ga", 0.0, 0.8333, 0.1744], ["Ga", 1.0, 0.3333, 0.1744], ["N", 0.0, 0.5, 0.1887], ["N", 0.1667, 0.8333, 0.1887], ["N", 0.0, 0.0, 0.1887], ["N", 0.1667, 0.3333, 0.1887], ["N", 0.3333, 0.6667, 0.1887], ["N", 0.3333, 0.1667, 0.1887], ["N", 0.5, 0.5, 0.1887], ["N", 0.6667, 0.8333, 0.1887], ["N", 0.5, 0.0, 0.1887], ["N", 0.6667, 0.3333, 0.1887], ["N", 0.8333, 0.6667, 0.1887], ["N", 0.8333, 0.1667, 0.1887], ["Ga", 0.0, 0.5, 0.2325], ["Ga", 0.1667, 0.8333, 0.2325], ["Ga", 0.0, 0.0, 0.2325], ["Ga", 0.1667, 0.3333, 0.2325], ["Ga", 0.3333, 0.6667, 0.2325], ["Ga", 0.3333, 0.1667, 0.2325], ["Ga", 0.5, 0.5, 0.2325], ["Ga", 0.6667, 0.8333, 0.2325], ["Ga", 0.5, 0.0, 0.2325], ["Ga", 0.6667, 0.3333, 0.2325], ["Ga", 0.8333, 0.6667, 0.2325], ["Ga", 0.8333, 0.1667, 0.2325], ["N", 0.1667, 0.6667, 0.2469], ["N", 0.3333, 1.0, 0.2469], ["N", 0.1667, 0.1667, 0.2469], ["N", 0.3333, 0.5, 0.2469], ["N", 0.5, 0.8333, 0.2469], ["N", 0.5, 0.3333, 0.2469], ["N", 0.6667, 0.6667, 0.2469], ["N", 0.8333, 1.0, 0.2469], ["N", 0.6667, 0.1667, 0.2469], ["N", 0.8333, 0.5, 0.2469], ["N", 0.0, 0.8333, 0.2469], ["N", 1.0, 0.3333, 0.2469], ["H", 0.3333, 1.0, 0.2697], ["H", 0.1667, 0.1667, 0.2697], ["H", 0.3333, 0.5, 0.2697], ["H", 0.5, 0.8333, 0.2697], ["H", 0.6667, 0.6667, 0.2697], ["H", 0.6667, 0.1667, 0.2697], ["H", 0.8333, 0.5, 0.2697], ["H", 0.0, 0.8333, 0.2697], ["H", 1.0, 0.3333, 0.2697], ["N", 0.1731, 0.8637, 0.6688], ["Sc", 0.8516, 0.5267, 0.6958], ["N", 0.9523, 0.6103, 0.8382], ["O", 0.2763, 0.8153, 0.8968], ["O", 0.0563, 0.8432, 0.7802], ["O", 0.7069, 0.655, 0.9077], ["O", 0.8891, 0.0592, 0.8438], ["O", 0.6911, 0.3502, 0.6699], ["N", 0.1032, 0.9238, 0.8393], ["O", 0.2592, 0.6789, 0.7804], ["O", 0.3585, 0.9538, 0.7861], ["N", 0.3076, 0.1128, 0.8954], ["O", 0.5061, 0.7061, 0.7882], ["Hf", 0.1281, 0.0833, 0.8762], ["O", 0.6954, 0.545, 0.7881], ["Sc", 0.7827, 0.8282, 0.8841], ["O", 0.5609, 0.432, 0.842], ["O", 0.5341, 0.0078, 0.6704], ["Hf", 0.6593, 0.39, 0.7554], ["O", 0.0215, 0.67, 0.7204], ["O", 0.3381, 0.6707, 0.9551], ["Sc", 0.1553, 0.6407, 0.9326], ["O", 0.4307, 0.118, 0.8355], ["O", 0.5049, 0.0153, 0.9575], ["Sc", 0.0059, 0.9634, 0.7536], ["Sc", 0.1491, 0.7558, 0.7554], ["Hf", 0.4876, 0.836, 0.697], ["Sc", 0.5253, 0.5573, 0.8105], ["O", 0.0023, 0.5291, 0.6692], ["N", 0.5017, 0.4903, 0.9561], ["O", 0.8158, 0.6708, 0.6719], ["Hf", 0.9321, 0.4354, 0.8786], ["Hf", 0.1044, 0.5585, 0.8133], ["O", 0.7308, 0.3286, 0.7942], ["Hf", 0.2971, 0.2286, 0.7518], ["O", 0.0249, 0.4819, 0.9577], ["O", 0.3664, 0.3531, 0.7165], ["Sc", 0.2392, 0.0286, 0.8068], ["O", 0.5456, 0.1031, 0.9038], ["Hf", 0.1727, 0.7042, 0.6893], ["N", 0.4696, 0.2178, 0.7714], ["Sc", 0.4013, 0.7468, 0.8701], ["O", 0.1453, 0.4188, 0.789], ["Hf", 0.5076, 0.2193, 0.8756], ["O", 0.5388, 0.8796, 0.8427], ["N", 0.6291, 0.0063, 0.7907], ["Sc", 0.9229, 0.7974, 0.8156], ["Hf", 0.344, 0.5709, 0.7592], ["N", 0.1672, 0.8323, 0.9522], ["Sc", 0.0471, 0.22, 0.8135], ["O", 0.1769, 0.4688, 0.7289], ["Hf", 0.1, 0.7771, 0.8691], ["O", 0.65, 0.8177, 0.672], ["O", 0.6531, 0.8156, 0.9592], ["Sc", 0.7656, 0.0295, 0.7555], ["O", 0.7282, 0.329, 0.8578], ["O", 0.672, 0.5171, 0.7197], ["O", 0.9856, 0.6182, 0.9007], ["O", 0.9104, 0.2008, 0.7796], ["Hf", 0.6931, 0.7052, 0.7016], ["O", 0.8438, 0.2849, 0.9082], ["O", 0.8522, 0.9231, 0.7871], ["O", 0.3455, 0.1771, 0.6678], ["Sc", 0.5109, 0.3408, 0.6896], ["Hf", 0.3433, 0.9981, 0.9295], ["O", 0.4883, 0.6589, 0.7213], ["Hf", 0.1827, 0.0283, 0.6905], ["O", 0.8202, 0.8641, 0.7276], ["O", 0.3769, 0.4826, 0.9039], ["O", 0.5033, 0.5091, 0.6693], ["O", 0.8176, 0.3845, 0.7317], ["Hf", 0.5035, 0.6653, 0.9374], ["N", 0.3208, 0.8115, 0.7234], ["Sc", 0.545, 0.5471, 0.877], ["O", 0.6793, 0.3295, 0.9584], ["Hf", 0.3105, 0.3017, 0.9319], ["O", 0.2438, 0.7283, 0.8387], ["O", 0.0187, 0.0278, 0.6686], ["N", 0.331, 0.6722, 0.6707], ["O", 0.6109, 0.0052, 0.7259], ["Sc", 0.0287, 0.3046, 0.9349], ["Hf", 0.7262, 0.9232, 0.8214], ["Sc", 0.3248, 0.4899, 0.6908], ["O", 0.8384, 0.176, 0.6673], ["O", 0.5527, 0.3822, 0.9014], ["Hf", 0.6896, 0.1764, 0.9388], ["O", 0.1233, 0.4858, 0.8999], ["Hf", 0.9807, 0.8194, 0.9385], ["O", 0.8795, 0.196, 0.7239], ["Sc", 0.4247, 0.0281, 0.7402], ["O", 0.1628, 0.3382, 0.6683], ["N", 0.1263, 0.2309, 0.903], ["Sc", 0.9996, 0.1817, 0.6906], ["Sc", 0.212, 0.3972, 0.873], ["O", 0.3395, 0.1515, 0.9562], ["O", 0.9964, 0.5415, 0.7759], ["O", 0.5507, 0.221, 0.7184], ["Sc", 0.4251, 0.8263, 0.804], ["O", 0.0958, 0.1324, 0.7242], ["N", 0.9898, 0.8776, 0.8939], ["Sc", 0.6706, 0.4955, 0.9376], ["O", 0.8414, 0.1633, 0.9595], ["O", 0.8375, 0.649, 0.9604], ["Hf", 0.749, 0.4697, 0.8258], ["O", 0.1471, 0.1316, 0.7849], ["Sc", 0.7037, 0.1817, 0.6976], ["Hf", 0.987, 0.3708, 0.7532], ["O", 0.9896, 0.9737, 0.9592], ["N", 0.727, 0.7438, 0.8408], ["O", 0.0405, 0.3969, 0.8442], ["N", 0.236, 0.0179, 0.7348], ["O", 0.5575, 0.7612, 0.8958], ["N", 0.187, 0.3237, 0.9598], ["Hf", 0.5577, 0.1401, 0.8017], ["O", 0.3921, 0.4326, 0.7758], ["O", 0.1931, 0.2388, 0.8434], ["O", 0.3972, 0.5664, 0.8479]]}, "structure_after_r2scan": {"lattice_angstrom": [[9.567, 5.524, 0.0], [-9.567, 5.524, 0.0], [0.0, 0.0, 44.676]], "sites_fractional": [["Ga", 0.0004, 0.5047, 0.6278], ["Ga", 0.1675, 0.8411, 0.6273], ["Ga", 0.9988, 0.0033, 0.6273], ["Ga", 0.1654, 0.3357, 0.627], ["Ga", 0.3329, 0.6706, 0.6287], ["Ga", 0.3353, 0.17, 0.626], ["Ga", 0.5014, 0.5066, 0.6276], ["Ga", 0.6641, 0.8356, 0.6297], ["Ga", 0.5026, 0.004, 0.6294], ["Ga", 0.6726, 0.3387, 0.6279], ["Ga", 0.8325, 0.6725, 0.6296], ["Ga", 0.832, 0.1701, 0.6269], ["N", 0.1668, 0.6716, 0.6135], ["N", 0.3382, 0.005, 0.6132], ["N", 0.1673, 0.1695, 0.6131], ["N", 0.3332, 0.503, 0.6137], ["N", 0.5008, 0.8369, 0.6141], ["N", 0.5039, 0.3392, 0.6143], ["N", 0.6676, 0.6722, 0.6142], ["N", 0.8307, 0.0008, 0.6142], ["N", 0.6661, 0.1706, 0.6134], ["N", 0.8347, 0.5073, 0.614], ["N", 0.997, 0.8362, 0.6137], ["N", 0.9998, 0.3379, 0.6133], ["Ga", 0.167, 0.6673, 0.5701], ["Ga", 0.3346, 0.0002, 0.5698], ["Ga", 0.1666, 0.167, 0.5696], ["Ga", 0.3334, 0.5008, 0.57], ["Ga", 0.5003, 0.8339, 0.5705], ["Ga", 0.5011, 0.3344, 0.5701], ["Ga", 0.6674, 0.668, 0.5703], ["Ga", 0.8324, 0.9994, 0.5702], ["Ga", 0.6659, 0.1667, 0.5699], ["Ga", 0.8337, 0.5015, 0.5702], ["Ga", 0.9991, 0.8331, 0.5701], ["Ga", 0.0, 0.3343, 0.5698], ["N", 0.0, 0.5, 0.5556], ["N", 0.1667, 0.8333, 0.5556], ["N", 0.0, 0.0, 0.5556], ["N", 0.1667, 0.3333, 0.5556], ["N", 0.3333, 0.6667, 0.5556], ["N", 0.3333, 0.1667, 0.5556], ["N", 0.5, 0.5, 0.5556], ["N", 0.6667, 0.8333, 0.5556], ["N", 0.5, 0.0, 0.5556], ["N", 0.6667, 0.3333, 0.5556], ["N", 0.8333, 0.6667, 0.5556], ["N", 0.8333, 0.1667, 0.5556], ["Ga", 0.0, 0.5, 0.5118], ["Ga", 0.1667, 0.8333, 0.5118], ["Ga", 0.0, 0.0, 0.5118], ["Ga", 0.1667, 0.3333, 0.5118], ["Ga", 0.3333, 0.6667, 0.5118], ["Ga", 0.3333, 0.1667, 0.5118], ["Ga", 0.5, 0.5, 0.5118], ["Ga", 0.6667, 0.8333, 0.5118], ["Ga", 0.5, 0.0, 0.5118], ["Ga", 0.6667, 0.3333, 0.5118], ["Ga", 0.8333, 0.6667, 0.5118], ["Ga", 0.8333, 0.1667, 0.5118], ["N", 0.1667, 0.6667, 0.4974], ["N", 0.3333, 1.0, 0.4974], ["N", 0.1667, 0.1667, 0.4974], ["N", 0.3333, 0.5, 0.4974], ["N", 0.5, 0.8333, 0.4974], ["N", 0.5, 0.3333, 0.4974], ["N", 0.6667, 0.6667, 0.4974], ["N", 0.8333, 1.0, 0.4974], ["N", 0.6667, 0.1667, 0.4974], ["N", 0.8333, 0.5, 0.4974], ["N", 0.0, 0.8333, 0.4974], ["N", 1.0, 0.3333, 0.4974], ["Ga", 0.1667, 0.6667, 0.4536], ["Ga", 0.3333, 1.0, 0.4536], ["Ga", 0.1667, 0.1667, 0.4536], ["Ga", 0.3333, 0.5, 0.4536], ["Ga", 0.5, 0.8333, 0.4536], ["Ga", 0.5, 0.3333, 0.4536], ["Ga", 0.6667, 0.6667, 0.4536], ["Ga", 0.8333, 1.0, 0.4536], ["Ga", 0.6667, 0.1667, 0.4536], ["Ga", 0.8333, 0.5, 0.4536], ["Ga", 0.0, 0.8333, 0.4536], ["Ga", 1.0, 0.3333, 0.4536], ["N", 0.0, 0.5, 0.4393], ["N", 0.1667, 0.8333, 0.4393], ["N", 0.0, 0.0, 0.4393], ["N", 0.1667, 0.3333, 0.4393], ["N", 0.3333, 0.6667, 0.4393], ["N", 0.3333, 0.1667, 0.4393], ["N", 0.5, 0.5, 0.4393], ["N", 0.6667, 0.8333, 0.4393], ["N", 0.5, 0.0, 0.4393], ["N", 0.6667, 0.3333, 0.4393], ["N", 0.8333, 0.6667, 0.4393], ["N", 0.8333, 0.1667, 0.4393], ["Ga", 0.0, 0.5, 0.3955], ["Ga", 0.1667, 0.8333, 0.3955], ["Ga", 0.0, 0.0, 0.3955], ["Ga", 0.1667, 0.3333, 0.3955], ["Ga", 0.3333, 0.6667, 0.3955], ["Ga", 0.3333, 0.1667, 0.3955], ["Ga", 0.5, 0.5, 0.3955], ["Ga", 0.6667, 0.8333, 0.3955], ["Ga", 0.5, 0.0, 0.3955], ["Ga", 0.6667, 0.3333, 0.3955], ["Ga", 0.8333, 0.6667, 0.3955], ["Ga", 0.8333, 0.1667, 0.3955], ["N", 0.1667, 0.6667, 0.3812], ["N", 0.3333, 1.0, 0.3812], ["N", 0.1667, 0.1667, 0.3812], ["N", 0.3333, 0.5, 0.3812], ["N", 0.5, 0.8333, 0.3812], ["N", 0.5, 0.3333, 0.3812], ["N", 0.6667, 0.6667, 0.3812], ["N", 0.8333, 1.0, 0.3812], ["N", 0.6667, 0.1667, 0.3812], ["N", 0.8333, 0.5, 0.3812], ["N", 0.0, 0.8333, 0.3812], ["N", 1.0, 0.3333, 0.3812], ["H", 0.3333, 1.0, 0.3583], ["H", 0.1667, 0.1667, 0.3583], ["H", 0.3333, 0.5, 0.3583], ["H", 0.5, 0.8333, 0.3583], ["H", 0.6667, 0.6667, 0.3583], ["H", 0.6667, 0.1667, 0.3583], ["H", 0.8333, 0.5, 0.3583], ["H", 0.0, 0.8333, 0.3583], ["H", 1.0, 0.3333, 0.3583], ["Ga", 0.0009, 0.4929, 0.9991], ["Ga", 0.1651, 0.8301, 0.9972], ["Ga", 0.9995, 0.9973, 0.0002], ["Ga", 0.1701, 0.3309, 0.0003], ["Ga", 0.3318, 0.6633, 0.9989], ["Ga", 0.3318, 0.1617, 0.9991], ["Ga", 0.4977, 0.4957, 0.999], ["Ga", 0.6672, 0.8294, 0.0001], ["Ga", 0.4973, 0.9951, 1.0], ["Ga", 0.6663, 0.3297, 0.0015], ["Ga", 0.8314, 0.6606, 0.0026], ["Ga", 0.8362, 0.1621, 0.0015], ["N", 0.1661, 0.6647, 0.013], ["N", 0.331, 0.995, 0.0135], ["N", 0.1673, 0.1611, 0.0147], ["N", 0.3351, 0.5012, 0.0147], ["N", 0.4984, 0.8304, 0.0138], ["N", 0.4985, 0.3284, 0.014], ["N", 0.6652, 0.6619, 0.015], ["N", 0.8325, 0.9952, 0.0147], ["N", 0.666, 0.1618, 0.014], ["N", 0.8349, 0.494, 0.0146], ["N", 0.0006, 0.829, 0.0143], ["N", 0.0009, 0.3291, 0.015], ["Ga", 0.1669, 0.667, 0.0572], ["Ga", 0.3324, 0.9992, 0.0575], ["Ga", 0.1669, 0.166, 0.058], ["Ga", 0.3338, 0.5007, 0.0579], ["Ga", 0.4994, 0.8327, 0.0577], ["Ga", 0.4992, 0.3329, 0.0578], ["Ga", 0.6659, 0.6659, 0.0582], ["Ga", 0.8333, 0.9991, 0.0582], ["Ga", 0.6664, 0.1658, 0.0581], ["Ga", 0.8342, 0.4992, 0.0583], ["Ga", 0.001, 0.8333, 0.0579], ["Ga", 0.0006, 0.3333, 0.0582], ["N", 0.0, 0.5, 0.0725], ["N", 0.1667, 0.8333, 0.0725], ["N", 0.0, 0.0, 0.0725], ["N", 0.1667, 0.3333, 0.0725], ["N", 0.3333, 0.6667, 0.0725], ["N", 0.3333, 0.1667, 0.0725], ["N", 0.5, 0.5, 0.0725], ["N", 0.6667, 0.8333, 0.0725], ["N", 0.5, 0.0, 0.0725], ["N", 0.6667, 0.3333, 0.0725], ["N", 0.8333, 0.6667, 0.0725], ["N", 0.8333, 0.1667, 0.0725], ["Ga", 0.0, 0.5, 0.1163], ["Ga", 0.1667, 0.8333, 0.1163], ["Ga", 0.0, 0.0, 0.1163], ["Ga", 0.1667, 0.3333, 0.1163], ["Ga", 0.3333, 0.6667, 0.1163], ["Ga", 0.3333, 0.1667, 0.1163], ["Ga", 0.5, 0.5, 0.1163], ["Ga", 0.6667, 0.8333, 0.1163], ["Ga", 0.5, 0.0, 0.1163], ["Ga", 0.6667, 0.3333, 0.1163], ["Ga", 0.8333, 0.6667, 0.1163], ["Ga", 0.8333, 0.1667, 0.1163], ["N", 0.1667, 0.6667, 0.1306], ["N", 0.3333, 1.0, 0.1306], ["N", 0.1667, 0.1667, 0.1306], ["N", 0.3333, 0.5, 0.1306], ["N", 0.5, 0.8333, 0.1306], ["N", 0.5, 0.3333, 0.1306], ["N", 0.6667, 0.6667, 0.1306], ["N", 0.8333, 1.0, 0.1306], ["N", 0.6667, 0.1667, 0.1306], ["N", 0.8333, 0.5, 0.1306], ["N", 0.0, 0.8333, 0.1306], ["N", 1.0, 0.3333, 0.1306], ["Ga", 0.1667, 0.6667, 0.1744], ["Ga", 0.3333, 1.0, 0.1744], ["Ga", 0.1667, 0.1667, 0.1744], ["Ga", 0.3333, 0.5, 0.1744], ["Ga", 0.5, 0.8333, 0.1744], ["Ga", 0.5, 0.3333, 0.1744], ["Ga", 0.6667, 0.6667, 0.1744], ["Ga", 0.8333, 1.0, 0.1744], ["Ga", 0.6667, 0.1667, 0.1744], ["Ga", 0.8333, 0.5, 0.1744], ["Ga", 0.0, 0.8333, 0.1744], ["Ga", 1.0, 0.3333, 0.1744], ["N", 0.0, 0.5, 0.1887], ["N", 0.1667, 0.8333, 0.1887], ["N", 0.0, 0.0, 0.1887], ["N", 0.1667, 0.3333, 0.1887], ["N", 0.3333, 0.6667, 0.1887], ["N", 0.3333, 0.1667, 0.1887], ["N", 0.5, 0.5, 0.1887], ["N", 0.6667, 0.8333, 0.1887], ["N", 0.5, 0.0, 0.1887], ["N", 0.6667, 0.3333, 0.1887], ["N", 0.8333, 0.6667, 0.1887], ["N", 0.8333, 0.1667, 0.1887], ["Ga", 0.0, 0.5, 0.2325], ["Ga", 0.1667, 0.8333, 0.2325], ["Ga", 0.0, 0.0, 0.2325], ["Ga", 0.1667, 0.3333, 0.2325], ["Ga", 0.3333, 0.6667, 0.2325], ["Ga", 0.3333, 0.1667, 0.2325], ["Ga", 0.5, 0.5, 0.2325], ["Ga", 0.6667, 0.8333, 0.2325], ["Ga", 0.5, 0.0, 0.2325], ["Ga", 0.6667, 0.3333, 0.2325], ["Ga", 0.8333, 0.6667, 0.2325], ["Ga", 0.8333, 0.1667, 0.2325], ["N", 0.1667, 0.6667, 0.2469], ["N", 0.3333, 1.0, 0.2469], ["N", 0.1667, 0.1667, 0.2469], ["N", 0.3333, 0.5, 0.2469], ["N", 0.5, 0.8333, 0.2469], ["N", 0.5, 0.3333, 0.2469], ["N", 0.6667, 0.6667, 0.2469], ["N", 0.8333, 1.0, 0.2469], ["N", 0.6667, 0.1667, 0.2469], ["N", 0.8333, 0.5, 0.2469], ["N", 0.0, 0.8333, 0.2469], ["N", 1.0, 0.3333, 0.2469], ["H", 0.3333, 1.0, 0.2697], ["H", 0.1667, 0.1667, 0.2697], ["H", 0.3333, 0.5, 0.2697], ["H", 0.5, 0.8333, 0.2697], ["H", 0.6667, 0.6667, 0.2697], ["H", 0.6667, 0.1667, 0.2697], ["H", 0.8333, 0.5, 0.2697], ["H", 0.0, 0.8333, 0.2697], ["H", 1.0, 0.3333, 0.2697], ["N", 0.1686, 0.8633, 0.6688], ["Sc", 0.8458, 0.5251, 0.6957], ["N", 0.942, 0.6049, 0.839], ["O", 0.267, 0.8123, 0.8973], ["O", 0.0478, 0.8426, 0.7806], ["O", 0.6929, 0.6497, 0.9084], ["O", 0.8468, 0.0031, 0.855], ["O", 0.6866, 0.3484, 0.6699], ["N", 0.0897, 0.9185, 0.8394], ["O", 0.2491, 0.6794, 0.7803], ["O", 0.3518, 0.9542, 0.786], ["N", 0.2943, 0.1104, 0.8957], ["O", 0.4951, 0.7031, 0.7892], ["Hf", 0.1106, 0.0773, 0.8771], ["O", 0.6805, 0.5388, 0.7882], ["Sc", 0.7768, 0.8283, 0.8831], ["O", 0.5412, 0.4184, 0.8426], ["O", 0.5293, 0.0067, 0.6707], ["Hf", 0.653, 0.3897, 0.7557], ["O", 0.0159, 0.6657, 0.7202], ["O", 0.3335, 0.6677, 0.9555], ["Sc", 0.1504, 0.6392, 0.9329], ["O", 0.4179, 0.1114, 0.8355], ["O", 0.4983, 0.014, 0.9577], ["Sc", 0.0009, 0.964, 0.7537], ["Sc", 0.1433, 0.759, 0.7547], ["Hf", 0.4835, 0.8353, 0.6972], ["Sc", 0.5119, 0.551, 0.8109], ["O", 0.9971, 0.5277, 0.6691], ["N", 0.4949, 0.4869, 0.9566], ["O", 0.8109, 0.67, 0.672], ["Hf", 0.9239, 0.4349, 0.8784], ["Hf", 0.0927, 0.5593, 0.8135], ["O", 0.7202, 0.3278, 0.795], ["Hf", 0.2928, 0.2304, 0.7517], ["O", 0.0211, 0.482, 0.9582], ["O", 0.364, 0.3527, 0.7163], ["Sc", 0.2277, 0.0227, 0.8073], ["O", 0.535, 0.1063, 0.9039], ["Hf", 0.1673, 0.7025, 0.689], ["N", 0.4622, 0.2173, 0.771], ["Sc", 0.3876, 0.7395, 0.8707], ["O", 0.1425, 0.4241, 0.7882], ["Hf", 0.493, 0.2188, 0.8752], ["O", 0.5235, 0.8696, 0.843], ["N", 0.6223, 0.005, 0.7925], ["Sc", 0.9124, 0.7928, 0.8153], ["Hf", 0.3368, 0.5746, 0.759], ["N", 0.161, 0.8296, 0.9529], ["Sc", 0.0604, 0.2377, 0.8095], ["O", 0.17, 0.4667, 0.7286], ["Hf", 0.0891, 0.774, 0.8698], ["O", 0.6457, 0.8164, 0.6721], ["O", 0.6462, 0.8103, 0.9597], ["Sc", 0.7569, 0.0289, 0.7575], ["O", 0.7173, 0.3291, 0.8585], ["O", 0.6678, 0.5172, 0.7197], ["O", 0.976, 0.6146, 0.9014], ["O", 0.9059, 0.2055, 0.7802], ["Hf", 0.6881, 0.7041, 0.702], ["O", 0.8359, 0.2855, 0.9082], ["O", 0.8481, 0.928, 0.7897], ["O", 0.3402, 0.1751, 0.668], ["Sc", 0.5069, 0.3394, 0.6895], ["Hf", 0.336, 0.9978, 0.9294], ["O", 0.4837, 0.6588, 0.7216], ["Hf", 0.176, 0.0263, 0.6902], ["O", 0.8138, 0.8618, 0.7287], ["O", 0.366, 0.4815, 0.9043], ["O", 0.4989, 0.5078, 0.6694], ["O", 0.8101, 0.3819, 0.7314], ["Hf", 0.499, 0.6626, 0.9371], ["N", 0.3148, 0.8071, 0.7237], ["Sc", 0.5347, 0.5443, 0.877], ["O", 0.6733, 0.327, 0.9587], ["Hf", 0.3038, 0.2986, 0.9315], ["O", 0.2329, 0.7255, 0.8389], ["O", 0.0122, 0.0261, 0.6689], ["N", 0.3265, 0.6705, 0.671], ["O", 0.6035, 0.0028, 0.7267], ["Sc", 0.0209, 0.3031, 0.9351], ["Hf", 0.7085, 0.9054, 0.8235], ["Sc", 0.3202, 0.4882, 0.6909], ["O", 0.8341, 0.175, 0.6676], ["O", 0.5357, 0.3776, 0.9023], ["Hf", 0.6815, 0.1748, 0.9382], ["O", 0.115, 0.4848, 0.8997], ["Hf", 0.9725, 0.8138, 0.9392], ["O", 0.8723, 0.1936, 0.7244], ["Sc", 0.4168, 0.0265, 0.7401], ["O", 0.1587, 0.3354, 0.6686], ["N", 0.1156, 0.2291, 0.9034], ["Sc", 0.9935, 0.1804, 0.6912], ["Sc", 0.2004, 0.3942, 0.8731], ["O", 0.3349, 0.1508, 0.9567], ["O", 0.9853, 0.5393, 0.7758], ["O", 0.5439, 0.2186, 0.7183], ["Sc", 0.4142, 0.8251, 0.8043], ["O", 0.0929, 0.1345, 0.7246], ["N", 0.9818, 0.8697, 0.8947], ["Sc", 0.6634, 0.4925, 0.9372], ["O", 0.8334, 0.1624, 0.9596], ["O", 0.83, 0.6441, 0.961], ["Hf", 0.7352, 0.4685, 0.8266], ["O", 0.1425, 0.1331, 0.7847], ["Sc", 0.6977, 0.1794, 0.698], ["Hf", 0.9796, 0.3722, 0.7525], ["O", 0.9825, 0.9685, 0.9598], ["N", 0.7062, 0.719, 0.8401], ["O", 0.0326, 0.3958, 0.8437], ["N", 0.2222, 0.0082, 0.735], ["O", 0.5482, 0.7584, 0.8954], ["N", 0.1793, 0.3192, 0.9597], ["Hf", 0.5485, 0.1388, 0.8022], ["O", 0.3781, 0.4298, 0.7753], ["O", 0.1718, 0.2293, 0.8437], ["O", 0.3836, 0.5593, 0.8482]]}, "definitions": "The barrier for holes is the channel's valence edge less the insulator's, and that for electrons is the insulator's conduction edge less the channel's. By our own rule, the glass's valence edge passes over one filled level for every 20 anions, which in oxides usually puts it 0.2 to 0.7 eV under the highest, and with nitrogen can put it further. Its conduction edge passes over up to as many empty levels that are spread over fewer than ten atoms.", "run_times": ["r²SCAN and HSE06 on the channel's crystal (4 atoms): 11 s on 16 vCPUs (Intel Xeon).", "melt, quench and vibrations of the glass with PET-MAD, 6 runs (104 atoms): 1,824 to 4,767 s each on 4 vCPUs (AMD EPYC).", "r²SCAN relaxation of the glass in the DFT code, 6 runs (104 atoms): 201 to 849 s each on 16 vCPUs (AMD EPYC, Intel Xeon).", "levels of the glass in the DFT code, once with HSE06 and twice with dielectric-dependent PBE0, 6 runs (104 atoms): 426 to 971 s each on 16 vCPUs (AMD EPYC, Intel Xeon).", "melt and quench of the insulator on the channel with PET-MAD, 10 runs (285 atoms): 771 to 1,840 s each on 16 vCPUs (AMD EPYC, Intel Xeon).", "r²SCAN relaxation of the stack in the DFT code, 10 runs (375 atoms): 482 to 1,210 s each on 16 vCPUs (AMD EPYC, Intel Xeon)."]}